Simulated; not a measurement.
{"formula": "La2MoO5", "space_group": "I4/m", "property": "phonon spectrum", "method": {"name": "harmonic phonons by finite displacements in r²SCAN+U", "program": "Our DFT code for the forces and phonopy 4.13 for the interpolation, with our own scripts for the force constants and sums", "known_error": "In our tests of r²SCAN, 11 of 136 crystals with a measured structure had an imaginary mode, and in 7 crystals whose lowest mode was at 20i to 73i cm⁻¹, VASP's lay within 9 cm⁻¹ of it."}, "notes": ["The force constants are from frozen waves at 8 distinct wavevectors, on a superlattice that is at least 12 Å across.", "Its magnetic state has less symmetry than its space group, as has any distortion that comes with it, which can split modes, and where it makes two kinds of one named point, the softer is listed.", "The LO–TO splitting is from Born charges and ε∞ found by perturbation theory in our DFT code with PBEsol+U, on the crystal as relaxed in PBEsol+U, with a U of 4.38 eV on Mo, so the longitudinal modes and the highest frequency are less sure than the rest.", "The zone's boundary is listed only where a wave doubles the cell.", "The dispersion's lines are in the reciprocal axes of the conventional cell, and run from Γ up to the wave that doubles the primitive cell. A point with * is interpolated, which is least sure for the lowest branches, and can make a real mode imaginary. At ζ = 0 the longitudinal modes have their shift for that direction. The moments make some equivalent directions unlike. Each line is only one of those, and its indices don't say which.", "A negative frequency is an imaginary one.", "Wavevectors q are in the reciprocal axes of the conventional cell. After ≡ comes the shortest equivalent one.", "The remaining notes are on the crystal's structure and ground state.", "The gap in r²SCAN+U may be too narrow, but a U on Mo or W can also open a gap in a crystal that is really a metal.", "r²SCAN+U can choose the wrong magnetic order, or give one to a crystal that really has none.", "A U can give moments to a compound with one d electron that really has none, as it does the metal SrVO₃, and VO₂, whose ions really pair."], "caution": "Some of these results are doubtful; see the notes after them.", "structure": {"cell": {"a": 8.944, "c": 6.094}, "sites": [["La", "8h", 0.109, 0.321, 0], ["Mo", "4e", 0, 0, 0.2985], ["O", "4d", 0, 0.5, 0.25], ["O", "16i", 0.0936, 0.8122, 0.2342]], "relaxed_in": "r²SCAN+U (U = 2.7 eV on Mo)", "starting_structure": "a calculated one from the Open Quantum Materials Database"}, "values": {"has_imaginary_modes": true, "most_imaginary_frequency_cm-1": -220, "most_imaginary_at": "Γ", "highest_frequency_cm-1": 760, "optical_frequencies_at_gamma_cm-1": [-220, 102, 106, 106, 107, 107, 114, 128, 150, 155, 155, 159, 174, 174, 175, 192, 192, 201, 244, 263, 280, 291, 294, 296, 296, 296, 296, 317, 330, 330, 381, 381, 391, 413, 423, 439, 439, 473, 490, 572, 572, 581, 581, 607, 759], "frequencies_at_zone_boundary_cm-1": {"q = (1/2, 1/2, 0)": [-206, 69, 71, 74, 82, 102, 103, 117, 122, 125, 126, 143, 143, 146, 152, 173, 175, 188, 198, 205, 217, 223, 240, 260, 284, 296, 298, 311, 327, 343, 346, 355, 360, 361, 369, 398, 400, 433, 438, 471, 499, 517, 531, 565, 570, 615, 707, 758], "q = (1/2, 0, 1/2)": [-191, 83, 85, 86, 94, 99, 102, 105, 113, 122, 140, 141, 151, 155, 157, 178, 193, 194, 208, 219, 219, 224, 235, 251, 293, 294, 302, 312, 312, 336, 339, 344, 350, 370, 371, 382, 420, 430, 452, 460, 466, 533, 555, 592, 605, 618, 645, 736], "q = (0, 0, 1) ≡ (1, 0, 0)": [-81, 84, 84, 94, 95, 95, 102, 105, 114, 114, 115, 137, 151, 151, 167, 167, 182, 199, 200, 200, 221, 236, 246, 299, 301, 301, 303, 305, 310, 310, 329, 329, 348, 349, 349, 382, 426, 426, 435, 478, 484, 511, 537, 537, 602, 669, 669, 756]}, "dispersion_cm-1": {"(ζ, 0, 0)": {"ζ = 0": [-220, 0, 0, 0, 101, 106, 106, 107, 107, 115, 128, 150, 155, 155, 159, 174, 175, 192, 192, 201, 212, 244, 263, 280, 291, 294, 296, 296, 296, 317, 330, 330, 375, 381, 381, 391, 413, 423, 439, 473, 484, 490, 572, 572, 581, 607, 692, 759], "ζ = 1/2*": [-181, 53, 56, 95, 98, 99, 103, 104, 117, 119, 122, 132, 138, 152, 157, 174, 191, 191, 194, 212, 213, 224, 253, 262, 294, 295, 302, 302, 307, 323, 333, 352, 360, 372, 376, 386, 403, 430, 447, 469, 487, 493, 553, 561, 582, 641, 685, 759], "ζ = 1": [-81, 84, 84, 94, 95, 95, 102, 105, 114, 114, 115, 137, 151, 151, 167, 167, 182, 199, 200, 200, 221, 236, 246, 299, 301, 301, 303, 305, 310, 310, 329, 329, 348, 349, 349, 382, 426, 426, 435, 478, 484, 511, 537, 537, 602, 669, 669, 756]}, "(ζ, ζ, 0)": {"ζ = 0": [-220, 0, 0, 0, 101, 106, 106, 107, 107, 115, 128, 150, 155, 155, 159, 174, 175, 192, 192, 201, 212, 244, 263, 280, 291, 294, 296, 296, 296, 317, 330, 330, 375, 381, 381, 391, 413, 423, 439, 473, 484, 490, 572, 572, 581, 607, 692, 759], "ζ = 1/4*": [-213, 37, 40, 77, 96, 96, 103, 107, 112, 118, 126, 141, 142, 150, 165, 173, 187, 188, 195, 206, 215, 233, 250, 264, 270, 293, 300, 317, 324, 324, 335, 342, 364, 374, 375, 394, 410, 429, 436, 475, 482, 507, 556, 571, 573, 611, 699, 759], "ζ = 1/2": [-206, 69, 71, 74, 82, 102, 103, 117, 122, 125, 126, 143, 143, 146, 152, 173, 175, 188, 198, 205, 217, 223, 240, 260, 284, 296, 298, 311, 327, 343, 346, 355, 360, 361, 369, 398, 400, 433, 438, 471, 499, 517, 531, 565, 570, 615, 707, 758]}, "(0, 0, ζ)": {"ζ = 0": [-220, 0, 0, 0, 101, 106, 106, 107, 107, 128, 141, 150, 155, 155, 159, 174, 174, 184, 192, 192, 201, 244, 280, 291, 294, 296, 296, 296, 296, 304, 317, 330, 330, 381, 381, 391, 413, 423, 439, 439, 490, 572, 572, 581, 581, 607, 622, 759], "ζ = 1/2*": [-169, 71, 71, 88, 88, 103, 106, 106, 109, 126, 135, 140, 144, 144, 175, 175, 177, 208, 209, 221, 223, 223, 229, 264, 293, 293, 302, 302, 316, 322, 322, 355, 358, 368, 368, 395, 422, 428, 428, 455, 469, 553, 553, 586, 608, 628, 628, 741], "ζ = 1": [-81, 84, 84, 94, 95, 95, 102, 105, 114, 114, 115, 137, 151, 151, 167, 167, 182, 199, 200, 200, 221, 236, 246, 299, 301, 301, 303, 305, 310, 310, 329, 329, 348, 349, 349, 382, 426, 426, 435, 478, 484, 511, 537, 537, 602, 669, 669, 756]}}, "density_of_states": {"bin_width_cm-1": 40, "percent_of_modes": [0, 3, 14, 11, 8, 8, 4, 10, 8, 7, 5, 4, 2, 3, 4, 3, 2, 0, 2, 0], "percent_imaginary": 2.1}, "mean_frequency_cm-1": null, "zero_point_energy_meV_per_atom": null, "vibrational_entropy_J_per_K_mol_atoms": null, "isochoric_heat_capacity_J_per_K_mol_atoms": null}, "ground_state": {"method": "r²SCAN+U", "program": "our DFT code", "energy_above_hull_meV_per_atom": 97, "magnetic_order": "antiferromagnetic"}, "notes_on_the_results": {"notes": ["There are imaginary modes at 8 of the 8 wavevectors that were calculated. The lowest calculated mode is 220i cm⁻¹ at Γ. It has 93% of its kinetic energy on O. O moves furthest. So the crystal would distort at 0 K, unless zero-point motion prevents it. Heat can make such a structure stable, which harmonic phonons can't show.", "The optical frequencies at Γ are without the shift of the longitudinal modes, which takes none above the highest.", "The sums over the modes don't count as values, since they need every mode to be real. With every imaginary mode, which is 2.1% of all, taken as a real one of the same size, the sums over the zone give a mean frequency of 296 cm⁻¹, a zero-point energy of 55.0 meV per atom, and at 298 K an entropy of 23.2 and a heat capacity of 20.5 J/(K·mol of atoms). The lowest gap in the spectrum runs from 707 to 732 cm⁻¹.", "The forces are those of its calculated antiferromagnetic order at 0 K.", "The remaining notes are on the crystal's structure and ground state.", "A U works against bonds between atoms of Mo or W, and favours moments in their place: in our tests with r²SCAN, it removed the pairs of MoO₂'s measured structure, and took the real La₂Mo₂O₇ from 9 to 67 meV per atom above the hull. This crystal has such bonds, so its energy above the hull is probably too high. Here such atoms have moments and lie near enough to bond, so those moments, the structure and any gap may be false."]}, "run_times": {"this_property": ["Our DFT code, r²SCAN+U single point, 217 runs (spin-polarised): from 50 s (32 atoms, 96 k-points) to 4.6 min (64 atoms, 48 k-points) on 16 vCPUs (AMD EPYC), summing to 7.5 h.", "Our DFT code, PBEsol+U single point, 2 runs (32 atoms, spin-polarised): 14 s (24 k-points) and 30 s (90 k-points) on 16 vCPUs (AMD EPYC).", "Our DFT code, PBEsol+U relaxation (32 atoms, 24 k-points, spin-polarised, 7 steps): 26 s on 16 vCPUs (AMD EPYC).", "Our DFT code, PBEsol+U single point with band energies, 2 runs (32 atoms, 90 k-points, spin-polarised): 88 s (bands at 92 k-points) and 2.0 min (bands at 180 k-points) on 16 vCPUs (AMD EPYC).", "Our DFT code, PBEsol+U DFPT permittivity and Born charges with their ground state (32 atoms, 72 k-points, 192-point k-mesh for the field's response in a reduced basis, spin-polarised): 24 min on 32 vCPUs (Intel Xeon).", "phonopy, phonon spectrum and thermal properties from given force constants (16 atoms): 21 s on 4 vCPUs (Intel Xeon).", "phonopy, phonon density of states from given force constants (16 atoms): 8 s on 4 vCPUs (Intel Xeon).", "phonopy, phonon dispersion from given force constants (16 atoms): 1 s on 4 vCPUs (Intel Xeon).", "Together these used 134 vCPU-hours."]}}